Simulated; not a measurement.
{"formula": "CsNb(PO4)2", "space_group": "C2/m", "property": "band gap under pressure", "method": {"name": "r²SCAN, from cells of slightly less and more volume with the shape and atoms relaxed, at 0 K", "program": "dft", "known_error": "In our tests of r²SCAN on nine mostly stiff crystals without moments, the gap's dE/d ln V was on average 1.0 eV from the measured one and its dE/dP 7 meV per GPa, though a soft crystal's error per GPa can be many times that."}, "notes": ["The remaining notes are on the crystal's structure and ground state.", "In a wide-gap oxide of Ti, V, Nb, Ta, Mo or W, the gap in r²SCAN is typically 0 to 15% below the measured edge of absorption, by our tests."], "caution": "Some of these results are doubtful; see the notes after them.", "structure": {"cell": {"a": 8.737, "b": 5.26, "c": 8.863, "beta": 93.48}, "sites": [["Cs", "2a", 0, 0, 0], ["Nb", "2c", 0, 0, 0.5], ["P", "4i", 0.3569, 0, 0.6924], ["O", "4i", 0.2114, 0, 0.5811], ["O", "4i", 0.322, 0, 0.8535], ["O", "8j", 0.0482, 0.264, 0.3517]], "relaxed_in": "r²SCAN", "starting_structure": "a measured one from the Crystallography Open Database"}, "values": {"gap_slope_with_pressure_meV_per_GPa": 37.2, "gap_slope_with_log_volume_eV": -0.91, "least_direct_gap_slope_with_log_volume_eV": -1.38, "hydrostatic_bulk_modulus_GPa": 24.6}, "ground_state": {"method": "r²SCAN", "program": "dft", "energy_above_hull_meV_per_atom": 0, "band_gap_eV": 3.19, "magnetic_order": "none"}, "notes_on_the_results": {"notes": ["With 2% less and more volume (steps of 0.02 in ln V), and the shape and atoms relaxed, the pressure changes by +0.52 and −0.46 GPa, which is a bulk modulus of 24.6 GPa. Each 1% of volume changes a by 0.35%, b by 0.03% and c by 0.59%, and the angles too.", "The r²SCAN gap changes by +18 meV when squeezed and by −18 meV when stretched, so dE/d ln V is −0.91 eV and dE/dP is 37.2 meV per GPa.", "The least direct gap changes by +25 meV when squeezed and by −30 meV when stretched, so its dE/d ln V is −1.38 eV and its dE/dP is 56.1 meV per GPa.", "Its elastic constants didn't settle whether the structure is mechanically stable, and these results are for it with its symmetry kept.", "A slope of under 1 eV in the volume is within the method's error, so even its sign is unsure."]}, "run_times": {"this_property": ["r²SCAN relaxation in a fixed cell, 7 runs (12 atoms, 180 k-points): from 8 s (3 steps) to 25 s (7 steps) on 16 vCPUs (AMD EPYC), summing to 1.7 min.", "r²SCAN single point with band energies, 3 runs (12 atoms, 50 k-points, bands at 44 k-points): 11 to 19 s each on 4 vCPUs (AMD EPYC), summing to 42 s.", "Together these used 30 vCPU-minutes."]}}